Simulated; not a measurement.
{"formula": "Cu2MgGeSe4", "space_group": "I-42m", "property": "electronic permittivity and Born charges", "method": {"name": "HSE06 perturbation theory, with the ions held, on the structure from r²SCAN", "program": "dft", "known_error": "In our tests of HSE06 on 19 crystals without moments, the electronic permittivity was typically 2% from the measured one, and at worst 35% too low."}, "notes": ["The structure's stability wasn't tested in HSE06.", "The remaining notes are on the crystal's structure and ground state.", "r²SCAN puts Cu's and Ag's filled d levels too high, so such a compound's gap is typically 0.6 to 1.1 eV too narrow, and can close."], "caution": "Some of these results are doubtful; see the notes after them.", "values": {"electronic_permittivity": null, "refractive_index": null, "principal_refractive_indices": null, "birefringence": null, "reflectance_below_the_gap": null, "electronic_polarisability_Å3_per_formula_unit": null, "electronic_permittivity_tensor": null, "born_charges_e": null}, "structure": {"cell": {"a": 5.72, "c": 11.06}, "sites": [["Cu", "4d", 0, 0.5, 0.25], ["Mg", "2a", 0, 0, 0], ["Ge", "2b", 0, 0, 0.5], ["Se", "8i", 0.2357, 0.2357, 0.3678]], "relaxed_in": "r²SCAN", "starting_structure": "a calculated one, made by putting other elements into a structure from the Materials Project or the Crystallography Open Database and relaxing it with the learned potential PET-OMat"}, "ground_state": {"method": "r²SCAN", "program": "dft", "energy_above_hull_meV_per_atom": 18, "magnetic_order": "none"}, "notes_on_the_results": {"notes": ["The numbers that follow are only as calculated, and are too unsure to count as results. The response to a field didn't converge with the k-points of our usual mesh, and no finer one was run.", "Electronic permittivity ε∞, with the ions held: 6.85 in the plane of a and b and 7.75 along c, with a mean of 7.15. Well below the gap and above the vibrations, the mean gives a refractive index of 2.674, and the birefringence is 0.166, with the higher index for a field along c.", "Born charges in e, as means over directions: Cu +0.88, Mg +2.11 (principal values +1.59, +2.37 and +2.37), Ge +2.63 (principal values +2.43, +2.43 and +3.03), Se −1.62 (principal values −2.11, −1.55 and −1.21).", "Where the gap without exact exchange is narrow or closed, as it is here, HSE06's electronic permittivity can be far off."]}, "run_times": {"this_property": ["HSE06 single point (8 atoms, 75 k-points): 26 s on 16 vCPUs (AMD EPYC).", "HSE06 DFPT permittivity and Born charges with their ground state (8 atoms, 75 k-points): 10 min on 32 vCPUs (AMD EPYC).", "Together these used 5.6 vCPU-hours."]}}